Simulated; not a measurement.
{"formula": "La2O2S", "space_group": "P-3m1", "property": "the gap, split-off energies, and Rashba and valley splittings of an insulator", "method": {"name": "a study of the band edges with spin–orbit coupling, starting from the crystal as relaxed in r²SCAN", "program": "dft", "settings": {"functional": "r2SCAN"}, "run_in": "r²SCAN with spin–orbit coupling", "as_run": ["The DFT code calculated the crystal again in r²SCAN with spin–orbit coupling, self-consistently and with no atom moved."], "in_general": "The DFT code finds the band edges self-consistently with spin–orbit coupling, on the ground state's structure. A Rashba or other linear coefficient is half the slope at which the spins' branches part, from where time reversal joins them. In r²SCAN, split-off energies lie typically 5% under the measurements in Carrier and Wei (arXiv:cond-mat/0403409). One giant Rashba splitting matches Sakano's photoemission (arXiv:1205.3005). The gaps are too narrow. The DFT code gives the levels and spins. Our own scripts take their differences and slopes, and take the crystal field out of a split-off energy by Hopfield's model."}, "notes": ["The DFT code calculated the crystal again in r²SCAN with spin–orbit coupling, self-consistently and with no atom moved.", "The crystal has an inversion, which with time reversal keeps every level twofold, so no band's spins are split."], "values": {"band_gap_with_spin–orbit_coupling_in_r²SCAN_in_eV": 3.34, "split-off_energy_of_the_valence_edge_in_r²SCAN_in_eV": null, "spin_splitting_at_the_valence_edge_in_r²SCAN_in_meV": 0, "linear_coefficient_of_the_valence_edge's_spin_splitting_in_r²SCAN_in_eV_Å": 0, "share_of_Rashba's_pattern_in_the_valence_edge's_spins_in_r²SCAN_in_%": 0, "share_of_the_valence_edge's_spins_on_one_axis_in_r²SCAN_in_%": null, "overall_share_of_the_valence_edge's_spins_on_one_axis_in_r²SCAN_in_%": null, "split-off_energy_of_the_conduction_edge_in_r²SCAN_in_eV": null, "spin_splitting_at_the_conduction_edge_in_r²SCAN_in_meV": 0, "linear_coefficient_of_the_conduction_edge's_spin_splitting_in_r²SCAN_in_eV_Å": 0, "share_of_Rashba's_pattern_in_the_conduction_edge's_spins_in_r²SCAN_in_%": 0, "share_of_the_conduction_edge's_spins_on_one_axis_in_r²SCAN_in_%": null, "overall_share_of_the_conduction_edge's_spins_on_one_axis_in_r²SCAN_in_%": null, "valley_splitting_of_the_valence_edge_in_r²SCAN_in_meV": 0}, "structure": {"cell": {"a": 4.059, "c": 6.963}, "sites": [["La", "2d", "1/3", "2/3", 0.2807], ["O", "2d", "1/3", "2/3", 0.6277], ["S", "1a", 0, 0, 0]], "relaxed_in": "r²SCAN", "starting_structure": "a measured one from the Crystallography Open Database"}, "notes_on_the_results": {"notes": ["Band gap with the coupling: 3.34 eV, indirect, from A to K, against 3.38 eV without it.", "Without the coupling, neither edge is a threefold level that lies clear of the other bands, so no split-off energy is given."]}, "run_times": {"this_calculation": ["r²SCAN+SOC single point with band energies (5 atoms, 144 k-points, with a search for the band edges over many further k-points): 4 s on 16 vCPUs (AMD EPYC)."]}}